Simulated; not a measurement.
{"formula": "C3H5N", "space_group": "Pnma", "property": "band gap", "method": {"name": "HSE06, without phonons or spin–orbit coupling, but for the values that name the coupling", "program": "dft", "known_error": "In our tests on crystals of molecules or rare-gas atoms, HSE06's gap was 2 to 4.6 eV narrower than our G₀W₀'s and 3.8 narrower than one measured band gap, though 0.3 above one edge of absorption."}, "values": {"band_gap_eV": 7.66, "gap_type": "direct", "valence_top_at": "Γ", "conduction_bottom_at": "Γ", "least_direct_gap_eV": 7.66, "band_gap_with_spin_orbit_eV": 7.66}, "structure": {"cell": {"a": 7.252, "b": 6.33, "c": 7.159}, "sites": [["C", "4c", 0.1131, 0.25, 0.1514], ["C", "4c", 0.2239, 0.25, 0.8223], ["C", "4c", 0.2772, 0.25, 0.0173], ["H", "4c", 0.1642, 0.25, 0.2947], ["H", "8d", 0.0276, 0.11, 0.1318], ["H", "8d", 0.1365, 0.6108, 0.5403], ["N", "4c", 0.1806, 0.25, 0.667]], "relaxed_in": "r²SCAN+rVV10", "starting_structure": "a measured one from the Crystallography Open Database"}, "ground_state": {"method": "r²SCAN+rVV10", "program": "dft", "energy_above_hull_meV_per_atom": 175, "band_gap_eV": 6.55, "magnetic_order": "none"}, "notes_on_the_results": {"notes": ["Spin–orbit coupling doesn't change the gap in r²SCAN on this structure, and so is taken not to change HSE06's.", "The remaining notes are on the crystal's structure and ground state.", "Its volume ends 9% smaller than in the measured structure from which it began. The calculation leaves out thermal and zero-point expansion."]}, "run_times": {"this_property": ["HSE06 single point with band energies (36 atoms, 3×3×3 k-mesh, bands at 7 k-points): 15 s on 16 vCPUs (AMD EPYC).", "r²SCAN single point (36 atoms, 36 k-points): 8 s on 4 vCPUs (AMD EPYC).", "r²SCAN single point (36 atoms, 120 k-points): 6 s on 16 vCPUs (AMD EPYC).", "r²SCAN single point with band energies (36 atoms, 36 k-points, bands at 55 k-points): 6 s on 16 vCPUs (AMD EPYC).", "r²SCAN single point with band energies (36 atoms, 36 k-points, bands at 4 k-points): 8 s on 4 vCPUs (AMD EPYC).", "r²SCAN+SOC single point with band energies (36 atoms, 36 k-points, with a search for the band edges over many further k-points): 9 s on 16 vCPUs (AMD EPYC).", "Together these used 11 vCPU-minutes.", "Of these, the runs added for a study of the band edges with spin–orbit coupling (methods run: r²SCAN, r²SCAN+SOC) used 6.7 vCPU-minutes.", "A calculation may also rest on runs that weren't added for it."]}}